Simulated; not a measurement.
{"formula": "PdGeO4", "space_group": "C2/m", "property": "infrared spectrum", "method": {"name": "r²SCAN+rVV10, from the harmonic vibrations at Γ and the Born charges, with the response to a field in r²SCAN", "program": "dft", "known_error": "In our tests of r²SCAN on 200 measured infrared and Raman lines of 41 crystals, half of the frequencies were within 1.6% and nine in ten within 7%, soft ones worst, but no intensity was compared with a measurement."}, "notes": ["By symmetry, the optical modes are 4Ag + 2Bg, seen in Raman spectra alone; and 3Au + 6Bu, seen in infrared spectra alone.", "Only a few kinds of bond are examined in naming a mode's motion, so it may also stretch others.", "The lines are at their harmonic, transverse frequencies. Stability away from Γ wasn't calculated. Intensities are areas, averaged over directions and for a mole of the formula as it's written. A relative one has the largest as 100, and is null where symmetry forbids the line. Brackets give the direction of the field that is absorbed. Only the main shares of the kinetic energy are given.", "The remaining notes are on the crystal's structure and ground state.", "In our tests on compounds of Rh, Ir, Pd, Pt or Au with oxygen or a halogen, the gap in r²SCAN+rVV10 was typically 30 to 50% narrower than HSE06's, which may itself be too wide."], "structure": {"cell": {"a": 8.943, "b": 2.937, "c": 5.132, "beta": 101}, "sites": [["Pd", "2a", 0, 0, 0], ["Ge", "2d", 0, 0.5, 0.5], ["O", "4i", 0.1097, 0, 0.3792], ["O", "4i", 0.3891, 0, 0.1441]], "relaxed_in": "r²SCAN+rVV10", "starting_structure": "a calculated one from the Alexandria database"}, "values": {"infrared_active_lines": 9, "strongest_line_cm-1": 438, "its_intensity_km_per_mol": 1351, "total_intensity_km_per_mol": 3799, "highest_polar_longitudinal_frequency_cm-1": 678, "lines": [{"frequency_cm-1": 184, "symmetry": "Bu (⊥ b)", "relative_intensity": 0, "raman_active": false, "kinetic_energy": "Ge 53%, Pd 38%"}, {"frequency_cm-1": 220, "symmetry": "Au (∥ b)", "relative_intensity": 7, "raman_active": false, "kinetic_energy": "Ge 60%, Pd 32%"}, {"frequency_cm-1": 355, "symmetry": "Bu (⊥ b)", "relative_intensity": 18, "raman_active": false, "kinetic_energy": "Ge 56%, Pd 25%, O 19%"}, {"frequency_cm-1": 392, "symmetry": "Bg", "relative_intensity": null, "raman_active": true, "kinetic_energy": "O 100%", "motion": "stretches Ge–O"}, {"frequency_cm-1": 438, "symmetry": "Bu (⊥ b)", "relative_intensity": 100, "raman_active": false, "kinetic_energy": "O 79%, Ge 18%", "motion": "stretches Ge–O"}, {"frequency_cm-1": 465, "symmetry": "Ag", "relative_intensity": null, "raman_active": true, "kinetic_energy": "O 100%"}, {"frequency_cm-1": 486, "symmetry": "Au (∥ b)", "relative_intensity": 51, "raman_active": false, "kinetic_energy": "O 83%", "motion": "stretches Ge–O"}, {"frequency_cm-1": 546, "symmetry": "Bu (⊥ b)", "relative_intensity": 33, "raman_active": false, "kinetic_energy": "O 68%, Pd 27%", "motion": "stretches Pd–O and Ge–O"}, {"frequency_cm-1": 547, "symmetry": "Ag", "relative_intensity": null, "raman_active": true, "kinetic_energy": "O 100%", "motion": "stretches Pd–O"}, {"frequency_cm-1": 560, "symmetry": "Bg", "relative_intensity": null, "raman_active": true, "kinetic_energy": "O 100%", "motion": "stretches Pd–O"}, {"frequency_cm-1": 571, "symmetry": "Au (∥ b)", "relative_intensity": 64, "raman_active": false, "kinetic_energy": "O 83%, Pd 17%", "motion": "stretches Pd–O"}, {"frequency_cm-1": 573, "symmetry": "Ag", "relative_intensity": null, "raman_active": true, "kinetic_energy": "O 100%", "motion": "stretches Pd–O"}, {"frequency_cm-1": 596, "symmetry": "Bu (⊥ b)", "relative_intensity": 0, "raman_active": false, "kinetic_energy": "O 91%", "motion": "stretches Ge–O"}, {"frequency_cm-1": 607, "symmetry": "Ag", "relative_intensity": null, "raman_active": true, "kinetic_energy": "O 100%", "motion": "stretches Ge–O"}, {"frequency_cm-1": 635, "symmetry": "Bu (⊥ b)", "relative_intensity": 8, "raman_active": false, "kinetic_energy": "O 81%, Pd 17%", "motion": "stretches Pd–O"}]}, "ground_state": {"method": "r²SCAN+rVV10", "program": "dft", "energy_above_hull_meV_per_atom": 95, "magnetic_order": "none"}, "notes_on_the_results": {"notes": ["The Born charges, as means over directions and each element's atoms, are 2.87 for Pd, 3.96 for Ge and −1.71 for O. A line's dipole needn't follow from the mean Born charges, since their principal values run from 0.99 to 4.40 for Pd, from 1.52 to 6.06 for Ge and from −2.94 to −0.43 for O."]}, "run_times": {"this_property": ["r²SCAN+rVV10 finite-difference Γ-point phonons with their ground state (6 atoms, 240 k-points): 39 s on 16 vCPUs (Intel Xeon).", "r²SCAN DFPT permittivity and Born charges with their ground state (6 atoms, 240 k-points, further k-points of its own for the field's response): 8 s on 16 vCPUs (AMD EPYC).", "Together these used 13 vCPU-minutes."]}}